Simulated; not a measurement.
{"formula": "Ag7In2Sn2", "space_group": "C2/m", "property": "electric field gradients and quadrupole couplings", "method": {"name": "r²SCAN", "program": "dft", "known_error": "In our tests on 74 crystals, 83 quadrupole couplings of various elements lay typically 10% from the measured ones, and within 25% four times in five, though small ones can be far off."}, "notes": ["The gradients are for atoms at rest. Vzz is the tensor's principal value of largest size. A coupling is the size of eQVzz/h, for the isotope's tabulated quadrupole moment Q (Stone, IAEA, INDC(NDS)-0833, 2021). A site's number counts its element's sites in the structure's order.", "Spin–orbit coupling is left out, which can move the gradients at and beside In and Sn. In our tests it moved some heavy elements' by next to nothing, and Bi's in Bi₂Se₃ by over half.", "The remaining notes are on the crystal's structure and ground state.", "r²SCAN puts grey tin, the reference for Sn, about 0.1 eV per atom too far below white tin, the metal (against the real difference in Mehl et al., arXiv:2010.07168). So a metal's formation energy can be about 0.1 eV too high for each Sn atom, as our fit to measured intermetallics also finds, with a wide scatter. That changes its energy above the hull only where elemental Sn is a competing phase."], "caution": "Some of these results are doubtful; see the notes after them.", "values": {"sites": {"Ag1": {"Vzz_1e21_V_per_m2": 7.48, "asymmetry": 0.26}, "Ag2": {"Vzz_1e21_V_per_m2": -2.88, "asymmetry": 0.51}, "Ag3": {"Vzz_1e21_V_per_m2": 3.59, "asymmetry": 0.76}, "In": {"Vzz_1e21_V_per_m2": -7.41, "asymmetry": 0.78, "Vzz_axis": "towards a neighbouring Ag", "isotope": "115In", "quadrupole_coupling_size_MHz": 138, "highest_NQR_line_MHz": 21.9}, "Sn": {"Vzz_1e21_V_per_m2": -7.35, "asymmetry": 0.47}}}, "structure": {"cell": {"a": 9.073, "b": 7.654, "c": 7.383, "beta": 115.41}, "sites": [["Ag", "2a", 0, 0, 0], ["Ag", "4i", 0.2207, 0, 0.4326], ["Ag", "8j", 0.1447, 0.3122, 0.1973], ["In", "4i", 0.3411, 0, 0.1291], ["Sn", "4h", 0, 0.2341, 0.5]], "relaxed_in": "r²SCAN", "starting_structure": "a calculated one from the Alexandria database"}, "ground_state": {"method": "r²SCAN", "program": "dft", "energy_above_hull_meV_per_atom": 123, "magnetic_order": "none"}, "notes_on_the_results": {"notes": ["By Löwdin's projections, In's p orbital along the axis of Vzz holds 0.89 electrons, and the two across it 0.75 each on average. These counts move charge from anions to cations, so they compare only between sites with like neighbours, and to about 0.03 electron. In our tests an imbalance of under 0.2 electron followed the gradient poorly.", "At Ag1, Ag2, Ag3 and Sn, a coarser mesh of k-points may change the gradient by up to a quarter, or by 0.04 × 10²¹ V/m² where it is small."]}, "run_times": {"this_property": ["r²SCAN single point with electric field gradients, 2 runs (11 atoms): 8 s (378 k-points) and 16 s (847 k-points) on 16 vCPUs (AMD EPYC).", "r²SCAN single point (11 atoms, 378 k-points): 29 s on 16 vCPUs (Intel Xeon).", "Together these used 14 vCPU-minutes."]}}